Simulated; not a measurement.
{"formula": "Ba3NpS6", "space_group": "R-3c", "property": "magnetic ground state among collinear orders", "method": {"name": "r²SCAN+rVV10", "program": "dft", "known_error": "On compounds of Ce, Yb and the actinides in our tests, it told rightly whether a magnet has a net moment or is an antiferromagnet in 29 of 41, and gave moments to 30 of 43 that have no magnetic order."}, "notes": ["The moments are spins alone, and a site's is that within a sphere whose radius is about 0.4 of its atom's shortest bond.", "The values with spin–orbit coupling rest on a further run, with no atom moved and the spins started along c. All the others leave it out. A small change in an actinide's spin doesn't show that the coupling matters little.", "A partly filled 5f shell has several states in r²SCAN, and a calculation can end in one that is up to 0.1 eV per atom above the lowest, with another gap and another ranking of the magnetic orders.", "The moments on neptunium are the spins alone, without the orbital moment, which opposes the spin and is usually as large or larger. The real moments on neptunium, and their order, may be quite different, or they may vanish.", "r²SCAN puts the filled 5f levels of neptunium too high and the empty ones too low, so the real gap may be much wider than r²SCAN's.", "With spin–orbit coupling a gap in r²SCAN+rVV10 is usually too narrow, so it needn't be nearer the real one than the gap without."], "caution": "Some of these results are doubtful; see the notes after them.", "structure": {"cell": {"a": 11.982, "c": 14.624}, "sites": [["Ba", "18e", 0.365, 0, 0.25], ["Np", "6b", 0, 0, 0], ["S", "36f", 0.0237, 0.1844, 0.4002]], "relaxed_in": "r²SCAN+rVV10", "starting_structure": "a calculated one from the Alexandria database"}, "values": {"magnetic_order": "antiferromagnetic", "kind_of_order_is_decided_in_this_method": true, "net_moment_μB_per_formula_unit": 0.0, "site_moments_μB": {"Np": [1.63, -1.63], "S": [0.09, -0.09]}, "with_spin_orbit": {"sizes_of_spin_moments_μB": {"Np": 1.45}}, "without_it_on_the_same_k_points": {"sizes_of_spin_moments_μB": {"Np": 1.63}}, "list_of_orders": [{"order": "spins opposed in none of the Np–Np pairs at 7.31 Å and 2/3 at 7.33 Å", "energy_meV_per_magnetic_atom": -5.6}, {"order": "the ground state's order (spins opposed in all of the Np–Np pairs at 7.31 Å and all at 7.33 Å)", "energy_meV_per_magnetic_atom": -5.5}, {"order": "spins opposed in all of the Np–Np pairs at 7.31 Å and 1/3 at 7.33 Å", "energy_meV_per_magnetic_atom": -3.8}, {"order": "spins opposed in half of the Np–Np pairs at 7.31 Å and half at 7.33 Å", "energy_meV_per_magnetic_atom": -3.7}, {"order": "parallel spins", "energy_meV_per_magnetic_atom": 0}]}, "ground_state": {"method": "r²SCAN+rVV10", "program": "dft", "energy_above_hull_meV_per_atom": 83}, "notes_on_the_results": {"notes": ["By their coarse meshes of k-points, the list's energies can be several meV off.", "Spins are opposed in all of the Np–Np pairs at 7.31 Å and in all at 7.33 Å. The spins form alternating (101) layers, 4.2 Å apart. With its spins parallel, the net moment is 1.00 μB per formula unit, which counts the spin outside the spheres too.", "This is the lowest state found from six collinear starts. The list's distances and energies, per Np, are from rougher runs with fewer k-points, on the structure relaxed from parallel spins. With the full k-points, and relaxed only where that promised a gain, this state lies 5.5 meV per Np below parallel spins. Relaxing this order promised next to no gain, so its structure is the one to which the parallel start relaxed. The order that is lowest in the list has no final run to set against this one, so the pattern of the opposed spins is in doubt. The list leaves out the state without moments, which lies at +739."]}}